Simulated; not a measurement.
{"formula": "TaOAt2", "space_group": "C2/m", "property": "spin–orbit splittings at the band edges", "method": {"name": "r²SCAN with spin–orbit coupling", "program": "dft", "known_error": "In our tests on 11 semiconductors with no atom heavier than tellurium, r²SCAN's split-off energies were typically 5% under the measured ones (in Carrier and Wei, arXiv:cond-mat/0403409), while its gaps are usually too narrow, and its spin splittings have had only one test against measurement (Sakano et al., arXiv:1205.3005)."}, "notes": ["The bands, and so the gap, were made self-consistent with spin–orbit coupling, with no atom moved.", "The crystal has an inversion, which with time reversal keeps every level twofold, so no band's spins are split.", "Coordinates of k are in the reciprocal axes of the conventional cell.", "The remaining notes are on the crystal's structure and ground state.", "Nearly all the compounds of At from which the hull is built are copies of like elements' compounds, so a missing competing phase is likelier than usual.", "Spin–orbit coupling, left out unless a result names it, is strong in At. In our r²SCAN tests it raised four astatides' formation energies by 0.2 eV per At atom, lowered KAtF₄'s by as much, and narrowed the astatides' gaps by up to 0.9 eV.", "With spin–orbit coupling a gap in r²SCAN+rVV10 is usually too narrow, so it needn't be nearer the real one than the gap without."], "caution": "The crystal's structure or ground state is in some doubt; see the notes after the results.", "values": {"r²SCAN_gap_without_the_coupling_eV": 0.93, "r²SCAN_gap_with_the_coupling_eV": 0.71, "valence_top_at": "near k = (0.24, 0, −0.03)", "conduction_bottom_at": "zone-boundary point k = (1, 0, −0.5)", "valence_spin_splitting_meV": 0, "valence_spin_splitting_coefficient_α_eV_Å": 0, "conduction_spin_splitting_meV": 0, "conduction_spin_splitting_coefficient_α_eV_Å": 0}, "structure": {"cell": {"a": 15.973, "b": 3.878, "c": 7.629, "beta": 105.45}, "sites": [["Ta", "4i", 0.0005, 0, 0.2987], ["O", "4i", 0.4993, 0, 0.7086], ["At", "4i", 0.1261, 0, 0.0692], ["At", "4i", 0.1567, 0, 0.5897]], "relaxed_in": "r²SCAN+rVV10", "starting_structure": "a guess, made by putting other elements into another crystal's structure, with its cell estimated from like compounds, by learned potentials and a fit to DFT's volumes"}, "ground_state": {"method": "r²SCAN+rVV10", "program": "dft", "energy_above_hull_meV_per_atom": 7, "magnetic_order": "none"}, "notes_on_the_results": {"notes": ["Without the coupling, neither edge is a threefold level that lies clear of the other bands, so no split-off energy is given.", "The remaining notes are on the crystal's structure and ground state.", "One compound that might be among its lowest competing phases, Ta₂At₅ (structure by analogy, space group Ia-3d, with 168 atoms in its primitive cell), went uncalculated, so the energy above the hull may be too low.", "At its size, the gap in r²SCAN+rVV10 is typically 20 to 40% too narrow, by our tests, and can be under half the real one."]}, "run_times": {"this_property": ["r²SCAN single point, 2 runs (8 atoms): 10 s (36 k-points) and 32 s (160 k-points) on 4 vCPUs (Intel Xeon).", "r²SCAN single point with band energies (8 atoms, 96 k-points, bands at 178 k-points): 23 s on 16 vCPUs (Intel Xeon).", "r²SCAN single point with band energies, 2 runs (8 atoms, 96 k-points): 28 s (bands at 11 k-points) and 32 s (bands at 21 k-points) on 4 vCPUs (Intel Xeon).", "r²SCAN+SOC single point with band energies (8 atoms, 80 k-points, with a search for the band edges over many further k-points): 5.7 min on 16 vCPUs (Intel Xeon).", "Together these used 1.7 vCPU-hours."]}}